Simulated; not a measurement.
{"material": "amorphous SiO₂/largely crystalline HfO₂ with an oxide layer of 75% Ti and 25% Li", "family": "dipole layers between amorphous silica and largely crystalline hafnia", "design": {"dopant": "Li", "codopant": "Ti", "share": 75}, "added_cations_1e14_per_cm2": {"Li": 1.81, "Ti": 5.44}, "method": "Learned potentials made this structure. NEP89 quenched the two films, and PET-MAD relaxed them, and then, with every mass set to 25 u, melted the middle of the stack at 5000 K, held it at 3200 K for 4.5 ps, cooled it to 1400 K in 9 ps and then to 100 K, and relaxed it. r²SCAN at 500 eV (PAW, Γ point, dipole correction) then relaxed it for up to 12 steps, towards 0.12 eV/Å. Atoms tagged 0 stayed where the potentials put them, and those tagged 2 moved as one body. The undoped stacks' and crystalline oxides' values were calculated beforehand in the DFT code, with the same PAW files. A threshold shift is the vacuum step of a blank, which is the same stack with a layer of HfO₂, less this stack's.", "check_against_measurements": "This method missed its check: for six elements, differences between mean shifts were 0.32 V off, where 0.25 was allowed and predicting no change gives 0.44. That supports a large change's direction, and not its size. The other quantities are unchecked. No measured shift was compared for Li. Measured with Ti alone, in other stacks: about +0.25 V for 1 nm of its oxide (Maeng et al., Applied Physics Letters 96, 082905, 2010).", "limits": "There is no silicon channel, gate metal or fixed charge, and the layer was put at the interface by hand. The potentials have no explicit long-range electrostatics. PET-MAD's energies favour large dipoles more than r²SCAN's do, so it probably exaggerates differences between layers. The slab's free faces can set its gap. The melt's height is fixed by an assumed volume for each oxide, which the added thickness mostly repeats.", "note": "This is one small glass. Its step scatters from glass to glass by 0.6 to 1.2 V, depending on the layer, so only the mean of many is a prediction. A state's shares are as the DFT code divides it among the atoms, and another division would give other shares.", "zero_of_the_shifts": "The blank only adds HfO₂ to HfO₂, which should shift nothing, yet its vacuum step lies 0.26 ± 0.05 V from that of the stack with no layer, for an unknown cause. So the zero of these shifts is unsure by about that much, and those from the blank were mostly more negative than the measured ones.", "threshold_shift_of_all_cells_V": {"mean": -0.454, "standard_error": 0.077, "cells": 128, "mean_from_the_stack_with_no_layer": -0.189}, "r2SCAN": {"vacuum_step_hafnia_less_silica_eV": -1.4, "slab_gap_eV": 2.952, "highest_filled_state_shares": {"O": 0.94, "Si": 0.0, "Hf": 0.05, "Ti": 0.0, "Li": 0.0}, "lowest_empty_state_shares": {"O": 0.18, "Si": 0.0, "Hf": 0.02, "Ti": 0.79, "Li": 0.0}, "threshold_shift_V": -0.15, "largest_force_left_eV_per_angstrom": 0.106, "dopants": {"Li": {"effective_coordination_number": 3.98, "oxygen_bond_angstrom": 2.053, "share_of_its_oxygens_on_Si": 0.67, "share_of_its_oxygens_on_Hf": 0.67}, "Ti": {"effective_coordination_number": 4.11, "oxygen_bond_angstrom": 1.874, "share_of_its_oxygens_on_Si": 0.14, "share_of_its_oxygens_on_Hf": 0.77}}, "Si_O_Si_bridges": 44, "oxygens_on_one_Si": 9, "O_O_bonds": 0}, "structure_from_the_learned_potentials": {"cell_angstrom": [10.5, 10.5, 29.0], "elements": "O O Si O O O O O O O Si O O O Si Si O O Si Si O O Si Si O O Si O Si Si O Si Si Si Si Si O Si Si O Si O Si O O O O O Si O O O O O O Si O O O O O O O Si O O Si O O O O O Hf O O Hf O O O O O Hf Hf Hf O Hf O O O O Hf O O O Hf O O Hf Hf O O O O O O O Hf O O O Hf Hf Hf O O O O O O O O Hf O O O Hf Hf Hf O Hf O Hf O O Hf O O O O Hf Hf Hf O O Ti O O Li Ti O O O O O O Ti Li O Ti O O Ti Ti O O", "tags": "010111010010110100001001011111000111000000000101000011110111110111111000211212212211112222212211112211211212211121122121221121121222211211221221111111111111111111111", "positions_angstrom": [[8.918, 8.432, 8.585], [2.955, 0.894, 12.831], [9.775, 1.052, 7.351], [6.52, 9.604, 10.789], [10.186, 6.117, 9.425], [4.637, 0.832, 11.066], [4.837, 8.443, 8.183], [8.203, 7.144, 10.784], [6.283, 1.078, 8.799], [0.777, 1.049, 6.764], [6.136, 9.239, 12.346], [5.702, 6.305, 5.754], [0.207, 1.108, 11.478], [4.758, 6.429, 10.12], [7.134, 6.383, 6.627], [6.941, 1.525, 12.816], [3.78, 4.45, 5.5], [2.109, 9.531, 5.639], [1.842, 8.138, 6.48], [5.511, 2.351, 8.153], [6.88, 10.434, 13.279], [2.535, 3.349, 7.453], [4.111, 5.93, 6.15], [9.847, 4.664, 10.078], [6.579, 3.515, 7.93], [0.137, 10.204, 17.588], [0.427, 1.747, 10.015], [3.711, 5.27, 12.194], [1.335, 7.93, 11.562], [9.456, 7.54, 9.827], [4.159, 5.885, 7.774], [8.142, 3.76, 7.652], [2.794, 3.078, 9.022], [3.727, 5.453, 13.809], [3.37, 5.744, 10.696], [10.176, 5.813, 13.042], [8.94, 2.442, 7.052], [2.239, 0.499, 6.337], [9.228, 8.556, 6.994], [8.087, 7.658, 6.225], [5.133, 6.892, 8.617], [8.111, 5.044, 6.627], [3.501, 2.99, 6.189], [4.367, 2.756, 9.222], [4.866, 2.257, 6.679], [0.294, 3.368, 10.045], [2.849, 6.98, 5.831], [5.256, 5.36, 14.36], [3.508, 9.333, 8.512], [3.264, 0.193, 7.618], [6.653, 6.576, 8.169], [2.259, 8.384, 8.049], [6.642, 7.779, 12.795], [2.33, 6.986, 10.718], [0.017, 4.715, 14.146], [3.506, 10.205, 11.651], [0.204, 7.961, 6.537], [2.7, 4.498, 9.876], [7.055, 1.606, 11.203], [0.791, 6.935, 12.746], [4.536, 9.233, 12.522], [2.919, 4.199, 14.418], [8.663, 4.085, 9.163], [6.07, 0.638, 10.358], [3.324, 9.592, 10.081], [7.004, 5.181, 12.225], [7.652, 6.637, 12.213], [1.993, 1.766, 9.555], [7.556, 4.01, 15.491], [9.102, 10.183, 6.742], [2.8, 1.732, 5.406], [9.939, 0.973, 8.971], [10.333, 8.063, 23.167], [5.195, 0.108, 19.916], [8.622, 9.949, 19.81], [6.832, 2.815, 23.17], [1.689, 5.414, 19.89], [1.585, 4.108, 23.541], [3.332, 1.34, 21.78], [4.722, 8.152, 19.254], [10.331, 9.314, 21.584], [3.332, 2.813, 23.167], [6.634, 4.021, 13.808], [1.651, 6.482, 18.062], [9.775, 4.9, 11.702], [1.271, 3.68, 15.381], [8.583, 1.669, 23.594], [3.332, 6.59, 21.782], [6.834, 6.59, 21.781], [8.581, 9.358, 23.542], [8.583, 5.477, 22.069], [5.086, 7.118, 16.597], [10.333, 6.592, 21.778], [1.581, 1.667, 23.592], [5.206, 1.183, 18.072], [8.803, 6.615, 13.384], [1.519, 0.119, 19.828], [8.595, 6.102, 18.31], [3.333, 8.064, 23.169], [5.082, 1.667, 23.593], [2.072, 2.742, 18.815], [1.914, 8.167, 19.53], [10.332, 1.341, 21.781], [4.87, 2.858, 19.117], [10.178, 7.37, 18.495], [5.083, 6.917, 23.594], [6.644, 3.93, 19.49], [6.832, 9.313, 21.585], [10.332, 4.064, 21.587], [2.671, 2.056, 16.058], [6.744, 9.214, 19.485], [0.024, 9.226, 19.413], [6.834, 8.062, 23.168], [3.42, 0.132, 18.042], [2.379, 7.965, 16.949], [5.078, 4.108, 23.542], [8.579, 4.11, 23.544], [0.054, 2.164, 16.581], [6.833, 1.34, 21.782], [5.311, 1.164, 15.996], [8.585, 6.917, 23.594], [5.082, 0.227, 22.069], [8.344, 5.166, 19.969], [0.829, 2.204, 13.868], [3.332, 4.064, 21.584], [3.234, 4.178, 19.504], [8.523, 2.902, 16.747], [1.581, 0.228, 22.066], [5.132, 5.269, 20.003], [5.082, 5.478, 22.069], [5.082, 9.358, 23.542], [8.581, 0.229, 22.068], [6.832, 4.062, 21.586], [0.13, 10.182, 14.4], [1.639, 1.233, 17.75], [1.58, 9.358, 23.54], [6.542, 10.164, 17.698], [7.25, 2.387, 18.249], [3.332, 9.312, 21.584], [10.332, 2.814, 23.17], [3.694, 8.25, 15.559], [1.582, 5.478, 22.069], [1.581, 6.917, 23.594], [9.33, 4.544, 17.447], [6.833, 10.111, 15.813], [5.598, 2.256, 13.501], [1.301, 5.109, 16.728], [6.231, 7.067, 14.938], [3.294, 9.304, 19.557], [3.224, 10.184, 15.101], [0.054, 8.383, 10.665], [3.579, 5.625, 18.106], [8.232, 1.058, 15.741], [5.668, 8.981, 15.147], [8.405, 9.097, 15.922], [3.815, 1.278, 14.802], [9.849, 3.064, 12.927], [7.132, 7.514, 18.615], [9.689, 10.393, 15.894], [1.986, 9.326, 12.128], [8.093, 2.526, 13.291], [5.27, 6.515, 18.228], [1.058, 0.668, 13.069], [3.206, 6.925, 14.23], [6.637, 5.184, 17.92]]}, "structure_after_r2SCAN": {"cell_angstrom": [10.5, 10.5, 29.0], "elements": "O O Si O O O O O O O Si O O O Si Si O O Si Si O O Si Si O O Si O Si Si O Si Si Si Si Si O Si Si O Si O Si O O O O O Si O O O O O O Si O O O O O O O Si O O Si O O O O O Hf O O Hf O O O O O Hf Hf Hf O Hf O O O O Hf O O O Hf O O Hf Hf O O O O O O O Hf O O O Hf Hf Hf O O O O O O O O Hf O O O Hf Hf Hf O Hf O Hf O O Hf O O O O Hf Hf Hf O O Ti O O Li Ti O O O O O O Ti Li O Ti O O Ti Ti O O", "tags": "010111010010110100001001011111000111000000000101000011110111110111111000211212212211112222212211112211211212211121122121221121121222211211221221111111111111111111111", "positions_angstrom": [[8.918, 8.432, 8.585], [3.001, 0.95, 12.668], [9.775, 1.052, 7.351], [6.606, 9.572, 10.781], [10.224, 6.141, 9.346], [4.766, 0.808, 11.047], [4.837, 8.443, 8.183], [8.382, 7.252, 10.851], [6.283, 1.078, 8.799], [0.777, 1.049, 6.764], [6.2, 9.27, 12.342], [5.702, 6.305, 5.754], [0.215, 1.266, 11.493], [4.777, 6.437, 10.121], [7.134, 6.383, 6.627], [7.096, 1.587, 12.727], [3.78, 4.45, 5.5], [2.109, 9.531, 5.639], [1.842, 8.138, 6.48], [5.511, 2.351, 8.153], [6.932, 10.503, 13.257], [2.535, 3.349, 7.453], [4.111, 5.93, 6.15], [9.899, 4.681, 9.984], [6.579, 3.515, 7.93], [0.058, 10.317, 17.411], [0.449, 1.776, 9.974], [3.808, 5.12, 12.157], [1.379, 7.944, 11.564], [9.562, 7.581, 9.796], [4.159, 5.885, 7.774], [8.142, 3.76, 7.652], [2.794, 3.078, 9.022], [3.873, 5.372, 13.758], [3.424, 5.7, 10.709], [10.196, 5.768, 12.967], [8.94, 2.442, 7.052], [2.239, 0.499, 6.337], [9.228, 8.556, 6.994], [8.087, 7.658, 6.225], [5.133, 6.892, 8.617], [8.111, 5.044, 6.627], [3.501, 2.99, 6.189], [4.367, 2.756, 9.222], [4.866, 2.257, 6.679], [0.364, 3.401, 9.846], [2.849, 6.98, 5.831], [5.418, 5.372, 14.272], [3.508, 9.333, 8.512], [3.264, 0.193, 7.618], [6.653, 6.576, 8.169], [2.259, 8.384, 8.049], [6.744, 7.824, 12.814], [2.383, 6.935, 10.831], [0.186, 4.66, 13.993], [3.588, 10.234, 11.612], [0.204, 7.961, 6.537], [2.717, 4.508, 9.857], [7.229, 1.556, 11.121], [0.655, 7.034, 12.716], [4.589, 9.238, 12.502], [3.135, 4.103, 14.449], [8.663, 4.085, 9.163], [6.184, 0.606, 10.336], [3.33, 9.611, 10.078], [6.983, 5.241, 11.979], [7.682, 6.654, 12.159], [2.026, 1.739, 9.565], [7.72, 4.066, 15.369], [9.102, 10.183, 6.742], [2.8, 1.732, 5.406], [9.939, 0.973, 8.971], [10.264, 8.25, 22.978], [5.148, 0.308, 19.725], [8.556, 10.129, 19.62], [6.763, 3.002, 22.981], [1.629, 5.609, 19.711], [1.516, 4.295, 23.353], [3.263, 1.527, 21.591], [4.669, 8.328, 19.083], [10.262, 9.501, 21.395], [3.263, 3.0, 22.979], [6.847, 4.11, 13.642], [1.586, 6.661, 17.873], [9.863, 4.884, 11.604], [1.362, 3.742, 15.353], [8.514, 1.856, 23.405], [3.263, 6.778, 21.593], [6.764, 6.777, 21.593], [8.512, 9.545, 23.353], [8.514, 5.664, 21.88], [4.966, 7.281, 16.414], [10.264, 6.779, 21.589], [1.512, 1.854, 23.403], [5.136, 1.369, 17.872], [8.741, 6.374, 13.402], [1.408, 0.292, 19.654], [8.522, 6.258, 18.114], [3.264, 8.251, 22.98], [5.013, 1.854, 23.404], [1.998, 2.89, 18.766], [1.864, 8.364, 19.282], [10.263, 1.528, 21.592], [4.804, 3.064, 18.881], [10.108, 7.528, 18.301], [5.014, 7.104, 23.405], [6.583, 4.109, 19.284], [6.762, 9.5, 21.396], [10.262, 4.252, 21.398], [2.741, 2.173, 16.129], [6.687, 9.396, 19.29], [-0.056, 9.364, 19.235], [6.765, 8.25, 22.98], [3.368, 0.249, 17.903], [2.253, 8.087, 16.641], [5.009, 4.295, 23.353], [8.51, 4.297, 23.355], [0.134, 2.41, 16.536], [6.764, 1.528, 21.593], [5.276, 1.277, 15.78], [8.516, 7.104, 23.405], [5.013, 0.414, 21.88], [8.233, 5.421, 19.805], [1.058, 2.125, 13.916], [3.263, 4.251, 21.395], [3.165, 4.36, 19.326], [8.588, 2.958, 16.666], [1.512, 0.415, 21.878], [5.079, 5.454, 19.809], [5.013, 5.665, 21.88], [5.013, 9.545, 23.353], [8.512, 0.416, 21.88], [6.763, 4.25, 21.397], [0.081, 10.124, 14.227], [1.568, 1.375, 17.701], [1.511, 9.545, 23.351], [6.468, 10.33, 17.506], [7.173, 2.516, 18.091], [3.264, 9.499, 21.396], [10.264, 3.001, 22.981], [3.6, 8.34, 15.295], [1.512, 5.665, 21.88], [1.512, 7.104, 23.405], [9.255, 4.59, 17.5], [6.754, 10.227, 15.628], [5.785, 2.405, 13.324], [1.224, 5.257, 16.576], [6.217, 7.14, 14.857], [3.264, 9.482, 19.377], [3.119, 10.336, 14.949], [0.218, 8.432, 10.535], [3.503, 5.811, 17.928], [8.317, 1.067, 15.667], [5.582, 9.101, 15.0], [8.267, 9.067, 15.726], [3.716, 1.447, 14.704], [10.092, 2.946, 12.794], [7.058, 7.689, 18.432], [9.617, 10.266, 15.728], [2.046, 9.321, 12.164], [8.287, 2.553, 13.184], [5.208, 6.693, 18.05], [1.128, 0.632, 13.011], [3.258, 6.836, 14.088], [6.564, 5.36, 17.708]]}, "run_times": ["melt and quench of 2 cells with the learned potential PET-MAD, 64 runs (165 atoms): 2,270 to 5,485 s each on 4 vCPUs (AMD EPYC, Intel Xeon).", "r²SCAN relaxation, 128 runs (165 atoms): 124 to 843 s each on 16 vCPUs (AMD EPYC, Intel Xeon).", "HSE06 single point, 4 runs (165 atoms): 485 to 1,230 s each on 16 vCPUs (AMD EPYC, Intel Xeon)."]}